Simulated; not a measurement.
{"formula": "K2NaAgCl4", "space_group": "Imma", "property": "orbital make-up of the electronic states", "method": {"name": "r²SCAN+rVV10, with Löwdin's projections of the states", "program": "our DFT code", "known_error": "In our tests on 61 crystals, our DFT code and VASP agreed within 0.05 eV on a centre and 1 point on a share nine times in ten, but another choice of orbitals often changes a share by 10 to 60% of itself, and typically moves a centre by 0.1 eV, or by 0.3 for an early metal's d and 0.7 for a metal's p."}, "notes": ["Our DFT code projects the states on free atoms' orbitals, made orthogonal by Löwdin's method, and our own script averages over energy, so counts and shares are approximate.", "A shell's centre is the mean energy of the middle 80% of its filled states, over all its element's atoms, and its marks are the means around their 10% and 90% points. Its count includes its share of the bonds, so a formally empty shell has one too.", "Energies are from the valence-band top, and states are counted down to −12 eV, or −17 for K 3p and Cl 3p. A shell may have gaps between its marks, so its centre is a mean and needn't be a level. Weight in a distant band can pull a mark far out, and the centre too.", "The shares of the highest filled and the lowest empty state are means over any states that are degenerate with them. Those within 0.3 eV can differ, since a flatter band nearby can outweigh that state.", "The remaining notes are on the crystal's structure and ground state.", "r²SCAN+rVV10 puts Cu's and Ag's filled d levels too high, so such a compound's gap is typically 1 to 2 eV too narrow, and can close."], "caution": "Some of these results are doubtful; see the notes after them.", "structure": {"cell": {"a": 8.211, "b": 8.364, "c": 11.745}, "sites": [["K", "4a", 0, 0, 0], ["K", "4c", 0.25, 0.25, 0.25], ["Na", "4d", 0.25, 0.25, 0.75], ["Ag", "4b", 0, 0, 0.5], ["Cl", "8h", 0, 0.0196, 0.74], ["Cl", "8i", 0.2278, 0.25, 0.5096]], "relaxed_in": "r²SCAN+rVV10", "starting_structure": "a calculated one from the Alexandria database"}, "values": {"filled_shells": {"K 3p": {"electrons_per_atom": 6.0, "centre_eV": -12.24, "lower_mark_eV": -12.4, "upper_mark_eV": -12.1}, "Ag 4d": {"electrons_per_atom": 9.9, "centre_eV": -1.4, "lower_mark_eV": -2.9, "upper_mark_eV": -0.2}, "Cl 3p": {"electrons_per_atom": 5.7, "centre_eV": -2.18, "lower_mark_eV": -3.1, "upper_mark_eV": -0.9}}, "shares_within_0.3_eV_of_the_valence_band_top_percent": {"Ag 4d": 55, "Cl 3p": 43, "the rest": 2}, "shares_within_0.3_eV_of_the_conduction_band_bottom_percent": {"Cl 3p": 5, "the rest": 95}, "shares_of_the_highest_filled_state_percent": {"Ag 4d": 51, "Cl 3p": 48, "the rest": 1}, "shares_of_the_lowest_empty_state_percent": {"Cl 3p": 3, "the rest": 97}}, "ground_state": {"method": "r²SCAN+rVV10", "program": "our DFT code", "energy_above_hull_meV_per_atom": 27, "magnetic_order": "none"}, "notes_on_the_results": {"notes": ["The highest energy at which K 3p holds most of the states is −12.04 eV, and the next band begins 8.50 eV above that.", "The rest of the states lies in shells that aren't named, such as most elements' outer s, or in no orbital, as between the atoms. At the conduction-band bottom it is so large that the named shells are a poor description. Most metals' empty p shells aren't projected on, so their neighbours' counts and shares take in part of that weight."]}, "run_times": {"this_property": ["Our DFT code, r²SCAN+rVV10 single point with density of states (16 atoms, 4×4×4 k-mesh, 9×9×9 k-mesh for the density of states): 62 s on 16 vCPUs (Intel Xeon)."]}}